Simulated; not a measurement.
{"formula": "Ba4Pd3In", "space_group": "Pmm2", "property": "electric field gradients and quadrupole couplings", "method": {"name": "r²SCAN", "program": "our DFT code", "known_error": "In our tests on 74 crystals, 83 quadrupole couplings of various elements lay typically 10% from the measured ones, and within 25% four times in five, though small ones can be far off."}, "notes": ["The gradients are for atoms at rest. Vzz is the tensor's principal value of largest size. A coupling is the size of eQVzz/h, for the isotope's tabulated quadrupole moment Q (Stone, IAEA, INDC(NDS)-0833, 2021). A site's number counts its element's sites in the structure's order.", "Spin–orbit coupling is left out, which can move the gradients at and beside In. In our tests it moved some heavy elements' by next to nothing, and Bi's in Bi₂Se₃ by over half."], "caution": "Some of these results are doubtful; see the notes after them.", "values": {"sites": {"Ba1": {"Vzz_1e21_V_per_m2": -1.94, "asymmetry": 0.06, "isotope": "137Ba", "quadrupole_coupling_size_MHz": 11.1, "highest_NQR_line_MHz": 5.55}, "Ba2": {"Vzz_1e21_V_per_m2": 5.88, "asymmetry": 0.43, "isotope": "137Ba", "quadrupole_coupling_size_MHz": 33.5, "highest_NQR_line_MHz": 17.3}, "Ba3": {"Vzz_1e21_V_per_m2": -6.03, "asymmetry": 0.9, "isotope": "137Ba", "quadrupole_coupling_size_MHz": 34.4, "highest_NQR_line_MHz": 19.4}, "Ba4": {"Vzz_1e21_V_per_m2": -4.92, "asymmetry": 0.33, "isotope": "137Ba", "quadrupole_coupling_size_MHz": 28.1, "highest_NQR_line_MHz": 14.3}, "Pd1": {"Vzz_1e21_V_per_m2": 7.26, "asymmetry": 0.95, "isotope": "105Pd", "quadrupole_coupling_size_MHz": 116, "highest_NQR_line_MHz": 30.9}, "Pd2": {"Vzz_1e21_V_per_m2": -7.44, "asymmetry": 0.73, "isotope": "105Pd", "quadrupole_coupling_size_MHz": 119, "highest_NQR_line_MHz": 32.8}, "Pd3": {"Vzz_1e21_V_per_m2": -12.8, "asymmetry": 0.06, "isotope": "105Pd", "quadrupole_coupling_size_MHz": 204, "highest_NQR_line_MHz": 61.2}, "In": {"Vzz_1e21_V_per_m2": 12.1, "asymmetry": 0.16, "Vzz_axis": "along a", "isotope": "115In", "quadrupole_coupling_size_MHz": 226, "highest_NQR_line_MHz": 37.6}}}, "structure": {"cell": {"a": 4.56, "b": 4.94, "c": 11.883}, "sites": [["Ba", "1a", 0, 0, 0], ["Ba", "1b", 0, 0.5, 0.3066], ["Ba", "1c", 0.5, 0, 0.5125], ["Ba", "1d", 0.5, 0.5, 0.7703], ["Pd", "1a", 0, 0, 0.7049], ["Pd", "1b", 0, 0.5, 0.5776], ["Pd", "1c", 0.5, 0, 0.2015], ["In", "1d", 0.5, 0.5, 0.0938]], "relaxed_in": "r²SCAN", "starting_structure": "a calculated one from the Alexandria database"}, "ground_state": {"method": "r²SCAN", "program": "our DFT code", "energy_above_hull_meV_per_atom": 52, "magnetic_order": "none"}, "notes_on_the_results": {"notes": ["By Löwdin's projections, In's p orbital along the axis of Vzz holds 0.65 electrons, and the two across it 0.79 each on average. These counts move charge from anions to cations, so they compare only between sites with like neighbours, and to about 0.03 electron. In our tests an imbalance of under 0.2 electron followed the gradient poorly.", "The gradient at Pd1, Pd2 and Pd3 is what is left of large parts that cancel. In our repeats of gradients over 0.3 × 10²¹ V/m² that passed our other checks, our DFT code's and VASP's sizes differed by over a quarter at 3 of 36 sites of Pd and 12 of 55 of Pt.", "At Ba1, Ba2, Ba3, Ba4, Pd1, Pd2 and Pd3, a coarser mesh of k-points may change the gradient by up to a quarter, or by 0.04 × 10²¹ V/m² where it is small.", "Where the asymmetry is near 1, Vzz's sign and axis say little."]}, "run_times": {"this_property": ["Our DFT code, r²SCAN single point with electric field gradients, 2 runs (8 atoms): 29 s (720 k-points) and 46 s (1,430 k-points) on 16 vCPUs (AMD EPYC).", "Our DFT code, r²SCAN single point (8 atoms, 336 k-points): 62 s on 4 vCPUs (AMD EPYC).", "Together these used 24 vCPU-minutes."]}}